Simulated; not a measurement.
{"material": "amorphous Ge₃₀Si₂₃Sb₉S₃₈", "family": "infrared chalcogenide glasses", "design": {"base": "S", "second": "Ge", "second_percent": 30, "third": "Sb", "third_percent": 9, "fourth": "Si", "fourth_percent": 23}, "nominal_atomic_percent": {"Ge": 30.0, "S": 38.0, "Sb": 9.0, "Si": 23.0}, "method": "One cell of this glass, which learned potentials quenched from the melt and DFT then relaxed. One cell's values scatter about the glass's. The melts were cooled under a load, which was chosen to bring six trial glasses near their measured densities. So fast a quench leaves more disorder than a real glass has, and the composition may really crystallise or unmix. VASP then calculated the cells in r²SCAN+rVV10 at one k-point, without spin. A cell counts as relaxed if no force is over 0.15 eV/Å. A learned potential proposes how the ions follow a strain or a field, and directions in which it slides are pinned. That can leave one cell's modulus a fifth too high. The moduli are Voigt's averages, an upper bound. Neighbours are counted within 0.4 Å of the sum of their covalent radii but not across four-membered rings, and their means are over the atoms. The mean bond length averages each kind of bond's median. The formation energy is from the elements' crystals and molecules, whose runs had their own cutoff and k-meshes, with no correction. The electrons' responses are plain r²SCAN's. The spectrum is of independent electrons on a finer mesh, with the empty bands raised by HSE06's shift. Tauc's line is fitted where α is 100,000 to 400,000 per cm. The index is at 1550 nm, from that spectrum alone. The index leaves out the defects' absorption, below the Tauc gap or under 0.25 eV in r²SCAN. A nearly gapless cell's index can be a fifth from the others'.", "check_against_measurements": {"summary": "Against measurements on chalcogenide films and glasses, this method's mean error, and its root-mean-square error in a change, were: density 3% low and 4% (32 cases, and 1 with no value); Young's modulus 14% low and 20% (32 cases); index 7% high and 11% (18 cases); dielectric constant κ 4% high and 24% (8 cases, and 2 with no value); Tauc gap 22% low and 29% (27 cases). Over amorphous materials of all sorts, they were 1% high and 2% for 50 bond lengths, and 1% high and 13% for 53 coordination numbers. Between like materials the Tauc gap did no better than predicting no change. There were too few cases to judge dielectric constant κ. No formation energy or thermal conductivity was compared.", "properties": {"density": {"bar": "met", "least_change_taken_as_resolved": "10%"}, "Young's modulus": {"bar": "missed, with an error in a change of 20%, against a bar of 13% and 44% for predicting no change", "least_change_taken_as_resolved": "22%"}, "refractive index": {"bar": "missed, with an error in a change of 11%, against a bar of 3.5% and 22% for predicting no change", "least_change_taken_as_resolved": "13%"}, "mean bond length": {"bar": "missed, with an error in a change of 2.7% among films, against a bar of 2% and 22% for predicting no change", "least_change_taken_as_resolved": "4%"}, "mean coordination number": {"bar": "missed, with an error in a change of 13% (15% among films), against a bar of 10% and 69% for predicting no change", "least_change_taken_as_resolved": "17%"}}, "failed": {"Tauc gap, between like materials": "an error in a change of 29%, against a bar of 9% and 24% for predicting no change"}}, "atoms_in_the_cell": {"Ge": 30, "S": 38, "Sb": 10, "Si": 23}, "density_g_per_cm3": 3.211, "youngs_modulus_gpa": 31.599, "mean_coordination": 3.129, "mean_bond_length_angstrom": 2.357, "formation_energy_ev_per_atom": -0.214, "refractive_index": 3.163, "tauc_gap_ev": 0.926, "bulk_modulus_gpa": 20.537, "shear_modulus_gpa": 12.705, "hse06_gap_between_levels_at_gamma_ev": 0.808, "failures": ["It gave no response to a field. Its ε∞ was very uneven or far too large, as a level in the gap can make it, and is left out."], "structure_from_the_learned_potential": {"cubic_cell_side_angstrom": 13.899, "positions_angstrom": {"Ge": [[3.193, 4.53, 5.619], [2.653, 3.036, 7.722], [13.452, 6.265, 6.175], [2.67, 7.875, 3.135], [4.752, 6.571, 2.44], [9.876, 11.496, 12.578], [13.173, 13.312, 0.597], [13.123, 9.678, 1.223], [12.29, 11.308, 13.427], [1.534, 6.59, 1.348], [2.33, 3.846, 12.4], [1.73, 6.344, 4.922], [0.844, 4.321, 1.886], [0.311, 2.266, 7.257], [10.65, 11.585, 3.273], [4.996, 4.565, 3.935], [11.718, 11.321, 6.686], [2.472, 1.039, 1.205], [4.743, 1.684, 0.6], [0.295, 8.312, 12.095], [12.614, 13.005, 2.933], [12.432, 6.466, 3.977], [1.633, 12.808, 0.533], [0.557, 11.645, 3.931], [4.241, 0.944, 10.798], [2.491, 1.206, 3.676], [1.527, 3.464, 4.086], [1.614, 3.645, 10.03], [13.448, 3.799, 5.501], [11.834, 0.542, 4.785]], "S": [[6.519, 3.232, 8.842], [1.887, 9.22, 8.87], [9.669, 6.714, 8.146], [9.998, 10.344, 7.974], [8.378, 5.188, 11.251], [7.466, 13.005, 2.983], [12.644, 8.465, 8.776], [2.874, 12.806, 6.982], [9.814, 8.37, 10.929], [6.119, 12.381, 5.884], [7.957, 0.005, 8.544], [5.831, 13.643, 0.151], [6.823, 5.03, 5.209], [3.826, 9.494, 5.958], [7.733, 2.66, 2.707], [5.213, 10.373, 2.872], [8.097, 10.046, 0.9], [10.439, 13.131, 10.862], [6.956, 7.185, 2.313], [2.612, 7.701, 11.887], [11.299, 3.167, 2.241], [9.705, 3.045, 8.669], [9.422, 13.21, 0.236], [9.987, 4.159, 5.227], [11.862, 6.089, 0.342], [4.832, 5.827, 0.214], [5.052, 10.739, 8.694], [13.116, 12.659, 7.917], [8.168, 1.823, 11.699], [7.974, 9.775, 4.441], [4.722, 1.041, 4.14], [0.988, 5.917, 9.288], [4.073, 11.29, 12.02], [7.157, 12.255, 11.253], [2.064, 0.061, 10.916], [7.733, 1.627, 5.817], [4.391, 7.146, 8.777], [11.785, 5.548, 10.778]], "Sb": [[11.695, 9.074, 3.39], [13.019, 2.761, 9.563], [1.745, 10.474, 1.881], [13.241, 0.283, 10.952], [9.88, 12.786, 5.505], [4.555, 1.132, 8.094], [0.01, 10.882, 11.315], [13.5, 9.684, 5.482], [4.857, 3.12, 12.245], [12.598, 1.729, 13.358]], "Si": [[13.193, 7.071, 10.283], [2.134, 12.192, 12.218], [2.845, 5.957, 13.409], [8.071, 3.438, 4.674], [4.48, 11.387, 6.727], [7.035, 9.238, 2.574], [6.643, 11.402, 4.085], [11.531, 2.899, 4.378], [8.012, 2.004, 7.848], [2.506, 7.389, 9.744], [8.46, 13.848, 10.632], [9.863, 6.355, 10.234], [3.855, 9.113, 8.055], [12.469, 4.972, 2.1], [5.562, 2.497, 2.789], [5.325, 13.066, 12.063], [13.628, 0.169, 6.359], [13.498, 7.511, 0.358], [8.846, 11.89, 1.747], [1.048, 2.664, 0.166], [10.517, 8.566, 8.895], [1.634, 13.351, 5.179], [8.237, 3.337, 10.199]]}}, "structure_relaxed_by_dft": {"cubic_cell_side_angstrom": 13.961, "positions_angstrom": {"Ge": [[3.215, 4.456, 5.693], [2.716, 2.94, 7.76], [13.419, 6.18, 6.076], [2.573, 7.936, 3.271], [4.67, 6.646, 2.529], [9.819, 11.569, 12.557], [13.098, 13.406, 0.519], [12.987, 9.742, 1.157], [12.242, 11.361, 13.367], [1.492, 6.655, 1.418], [2.295, 3.932, 12.463], [1.72, 6.247, 5.0], [0.818, 4.348, 1.924], [0.332, 2.254, 7.253], [10.551, 11.635, 3.309], [4.996, 4.621, 3.96], [11.794, 11.372, 6.679], [2.444, 1.022, 1.222], [4.701, 1.752, 0.593], [0.315, 8.306, 12.162], [12.496, 13.058, 2.856], [13.008, 6.775, 3.697], [1.515, 12.87, 0.515], [0.414, 11.726, 3.751], [4.264, 1.004, 10.77], [2.507, 1.171, 3.705], [1.503, 3.42, 4.117], [1.687, 3.68, 10.061], [13.473, 3.77, 5.524], [11.869, 0.522, 4.786]], "S": [[6.885, 3.609, 8.951], [2.079, 9.258, 8.969], [9.887, 6.678, 8.272], [10.149, 10.317, 7.975], [8.894, 5.087, 11.469], [7.394, 13.152, 2.978], [12.872, 8.476, 8.726], [2.534, 12.251, 6.804], [10.135, 8.403, 10.997], [5.895, 12.506, 5.817], [7.707, 0.049, 8.65], [5.825, 13.798, 0.122], [6.845, 5.096, 5.216], [4.23, 9.19, 6.095], [7.734, 2.664, 2.785], [5.135, 10.491, 2.847], [8.038, 10.159, 0.927], [10.368, 13.188, 10.849], [6.87, 7.297, 2.391], [2.668, 7.804, 12.066], [11.35, 3.159, 2.282], [9.932, 2.677, 8.768], [9.439, 13.272, 0.232], [10.006, 4.132, 5.276], [11.967, 5.989, 0.287], [4.804, 5.823, 0.32], [5.051, 10.934, 8.694], [13.103, 12.782, 7.934], [8.174, 1.842, 11.762], [7.891, 9.946, 4.454], [4.733, 1.121, 4.194], [1.236, 5.999, 9.288], [4.052, 11.419, 12.12], [7.114, 12.336, 11.37], [2.028, 0.007, 10.929], [7.686, 1.672, 5.933], [4.645, 7.234, 9.117], [12.12, 5.573, 10.819]], "Sb": [[11.555, 9.151, 3.358], [13.187, 2.778, 9.547], [1.612, 10.498, 1.728], [13.395, 0.364, 11.031], [9.909, 12.867, 5.581], [4.454, 1.084, 8.158], [0.02, 10.852, 11.37], [13.506, 9.774, 5.345], [4.818, 3.141, 12.277], [12.641, 1.819, 13.378]], "Si": [[13.469, 7.095, 10.228], [2.084, 12.254, 12.281], [2.842, 6.031, 13.536], [8.059, 3.443, 4.763], [4.422, 11.268, 6.66], [6.959, 9.36, 2.598], [6.542, 11.548, 4.059], [11.533, 2.883, 4.416], [8.012, 2.051, 7.978], [2.695, 7.48, 9.911], [8.399, 13.936, 10.676], [10.176, 6.364, 10.351], [4.089, 9.118, 8.218], [12.482, 5.006, 2.176], [5.562, 2.554, 2.807], [5.3, 13.199, 12.107], [13.713, 0.138, 6.346], [13.488, 7.527, 0.39], [8.786, 12.014, 1.765], [1.039, 2.703, 0.183], [10.741, 8.559, 8.925], [1.601, 13.262, 5.107], [8.544, 3.349, 10.259]]}}, "run_times": ["melt and quench on a learned NEP in LAMMPS, and an anneal on PET-MAD-S 1.6, 6 runs (99 to 101 atoms): 1,192 to 1,238 s each on 4 vCPUs (AMD EPYC).", "r²SCAN+rVV10 relaxation in VASP, 6 runs (99 to 101 atoms): 529 to 1,491 s each on 16 vCPUs (AMD EPYC, Intel Xeon).", "r²SCAN response to a field in VASP, 4 runs (99 to 101 atoms): 1,945 to 5,938 s each on 16 vCPUs (AMD EPYC, Intel Xeon).", "r²SCAN+rVV10 force constants in VASP, 4 runs (99 to 101 atoms): 496 to 627 s each on 16 vCPUs (AMD EPYC).", "r²SCAN+rVV10 elastic constants in VASP, 6 runs (99 to 101 atoms): 701 to 1,365 s each on 16 vCPUs (AMD EPYC, Intel Xeon).", "HSE06 levels in VASP, 4 runs (99 to 101 atoms): 128 to 211 s each on 16 vCPUs (AMD EPYC).", "r²SCAN optical spectrum in VASP, 4 runs (99 to 101 atoms): 410 to 617 s each on 16 vCPUs (AMD EPYC, Intel Xeon)."]}